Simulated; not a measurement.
{"formula": "HfTi4Ir", "space_group": "C2/m", "property": "orbital make-up of the electronic states", "method": {"name": "r²SCAN, with Löwdin's projections of the states", "program": "our DFT code", "known_error": "In our tests on 61 crystals, our DFT code and VASP agreed within 0.05 eV on a centre and 1 point on a share nine times in ten, but another choice of orbitals often changes a share by 10 to 60% of itself, and typically moves a centre by 0.1 eV, or by 0.3 for an early metal's d and 0.7 for a metal's p."}, "notes": ["Our DFT code projects the states on free atoms' orbitals, made orthogonal by Löwdin's method, and our own script averages over energy, so counts and shares are approximate.", "A shell's centre is the mean energy of the middle 80% of its filled states, over all its element's atoms, and its marks are the means around their 10% and 90% points. Its count includes its share of the bonds, so a formally empty shell has one too.", "Energies are from the Fermi level, and states are counted down to −12 eV, or −17 for Hf 5d and Ti 3d. A shell may have gaps between its marks, so its centre is a mean and needn't be a level. Weight in a distant band can pull a mark far out, and the centre too.", "Densities of states are of both spins, and are converged to about 5%, except beside narrow peaks and in dips. Those at the Fermi level are averaged over about 0.1 eV, so beside a steep edge they take in its tail.", "The rest of the states lies in shells that aren't named, such as most elements' outer s, or in no orbital, as between the atoms. Most metals' empty p shells aren't projected on, so their neighbours' counts and shares take in part of that weight.", "These states are calculated without spin–orbit coupling, which would split Hf 5d and Ir 5d."], "caution": "The crystal's structure or ground state is in some doubt; see the notes after the results.", "values": {"filled_shells": {"Hf 5d": {"electrons_per_atom": 3.2, "centre_eV": -2.04, "lower_mark_eV": -4.1, "upper_mark_eV": -0.6}, "Ti 3d": {"electrons_per_atom": 2.9, "centre_eV": -1.52, "lower_mark_eV": -3.8, "upper_mark_eV": -0.3}, "Ir 5d": {"electrons_per_atom": 7.9, "centre_eV": -3.69, "lower_mark_eV": -4.3, "upper_mark_eV": -2.4}}, "states_at_the_fermi_level_per_eV_per_atom": 0.81, "mean_states_per_eV_per_atom_in_ranges_from_the_fermi_level": {"−1.5 to 0 eV": 1.07, "−0.3 to 0 eV": 0.82, "0 to 0.3 eV": 0.91, "0 to 1.5 eV": 1.24}, "shares_at_the_fermi_level_percent": {"Ti 3d": 71, "Hf 5d": 10, "Ir 5d": 2, "the rest": 17}, "states_at_the_fermi_level_per_eV_per_atom_of_its_element": {"Hf 5d": 0.48, "Ti 3d": 0.86, "Ir 5d": 0.12}}, "structure": {"cell": {"a": 9.764, "b": 4.545, "c": 5.52, "beta": 123.05}, "sites": [["Hf", "2a", 0, 0, 0], ["Ti", "4i", 0.3008, 0, 0.6547], ["Ti", "4i", 0.3437, 0, 0.1826], ["Ir", "2c", 0, 0, 0.5]], "relaxed_in": "r²SCAN", "starting_structure": "a calculated one from the Alexandria database"}, "ground_state": {"method": "r²SCAN", "program": "our DFT code", "energy_above_hull_meV_per_atom": 19, "magnetic_order": "antiferromagnetic", "kind_of_order_is_decided_in_this_method": false}, "notes_on_the_results": {"notes": ["Within 1.5 eV of the Fermi level the density of states, per eV and atom and averaged over about 0.1 eV, is highest (1.73) at +1.25 eV. Within 1.5 eV of the Fermi level it is lowest (0.81) at the Fermi level.", "The remaining notes are on the crystal's structure and ground state.", "The magnetic order is undecided, since the lowest states are too close to rank with confidence. DFT often gives a metal weak moments that the real one lacks, so this one's may not be real."]}, "run_times": {"this_property": ["Our DFT code, r²SCAN single point with density of states (6 atoms, 10×10×10 k-mesh, 19×19×19 k-mesh for the density of states, spin-polarised): 6.0 min on 16 vCPUs (Intel Xeon)."]}}